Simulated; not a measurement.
{"formula": "Ca3SnTe4", "space_group": "P4/mmm", "property": "phonon spectrum", "method": {"name": "harmonic phonons by finite displacements in r²SCAN+rVV10", "program": "The DFT code for the forces and phonopy 4.13 for the interpolation, with our own scripts for the force constants and sums", "known_error": "In our tests of r²SCAN on insulators without moments, the highest optical frequency at Γ, without any longitudinal shift, was typically 1.3% from the measured one (91 crystals) and the entropy at 298 K 1.2% (62), with nine in ten within about 6 and 4%, but one soft polar mode was 30% too low."}, "notes": ["The force constants are from frozen waves at 6 distinct wavevectors, on a superlattice that is at least 8 Å across.", "The LO–TO splitting is from Born charges and ε∞ found by perturbation theory with r²SCAN.", "The optical frequencies at Γ are without the shift of the longitudinal modes.", "On a superlattice under 10 Å across the displacements may be off by 5% or more, since it has few of the long waves on which they rest.", "The sums over the modes are given whether or not the crystal survives to each temperature, and leave out anharmonicity and thermal expansion.", "An instability between the calculated wavevectors could be missed, as could a weak one to a uniform strain.", "The Debye temperature is that of a Debye spectrum with the same mean frequency, and can lie far from the usual one, which rests on the sound waves.", "The dispersion's lines are in the reciprocal axes of the conventional cell, and run from Γ up to the wave that doubles the primitive cell. A point with * is interpolated, which is least sure for the lowest branches, and can make a real mode imaginary. At ζ = 0 the longitudinal modes have their shift for that direction. On a superlattice under 10 Å across, a low mode with * can be off by half or more, as one was in our test of HfVGe.", "The values leave out spin–orbit coupling.", "The remaining notes are on the crystal's structure and ground state.", "Without spin–orbit coupling, a narrow gap in r²SCAN+rVV10 of a compound of Sb, Te, Hg or Tl can be too wide as well as too narrow.", "With spin–orbit coupling a gap in r²SCAN+rVV10 is usually too narrow, so it needn't be nearer the real one than the gap without."], "structure": {"cell": {"a": 4.486, "c": 12.738}, "sites": [["Ca", "1a", 0, 0, 0], ["Ca", "2h", 0.5, 0.5, 0.2498], ["Sn", "1b", 0, 0, 0.5], ["Te", "1c", 0.5, 0.5, 0], ["Te", "1d", 0.5, 0.5, 0.5], ["Te", "2g", 0, 0, 0.2499]], "relaxed_in": "r²SCAN+rVV10", "starting_structure": "a calculated one, made by putting other elements into a structure from the Materials Project or the Crystallography Open Database and relaxing it with the learned potential PET-OMat"}, "values": {"has_imaginary_modes": false, "highest_frequency_cm-1": 214, "optical_frequencies_at_gamma_cm-1": [16, 16, 37, 37, 42, 42, 54, 54, 69, 82, 104, 114, 165, 165, 166, 167, 167, 168, 168, 171, 178], "highest_longitudinal_frequency_at_gamma_cm-1": 210, "frequencies_at_zone_boundary_cm-1": {"Z": [16, 16, 23, 23, 24, 24, 46, 46, 51, 53, 53, 63, 94, 100, 111, 165, 165, 167, 167, 168, 168, 168, 189, 206], "M": [39, 39, 48, 56, 61, 61, 67, 67, 73, 73, 80, 80, 81, 101, 101, 160, 162, 166, 170, 170, 173, 173, 175, 175], "A": [41, 41, 63, 63, 63, 64, 64, 74, 74, 79, 80, 80, 80, 82, 91, 165, 165, 168, 170, 170, 173, 173, 175, 175], "X": [54, 63, 74, 80, 90, 91, 91, 91, 95, 99, 103, 105, 114, 115, 115, 145, 145, 146, 153, 159, 168, 197, 212, 214], "R": [65, 74, 76, 79, 81, 84, 90, 91, 91, 99, 104, 109, 110, 113, 115, 145, 145, 145, 155, 156, 172, 200, 211, 213]}, "dispersion_cm-1": {"(ζ, 0, 0)": {"ζ = 0": [0, 0, 0, 16, 37, 37, 42, 42, 53, 54, 69, 82, 90, 104, 114, 165, 166, 167, 167, 168, 168, 171, 178, 192], "ζ = 1/8*": [20, 28, 35, 35, 49, 49, 50, 52, 60, 66, 69, 83, 87, 108, 112, 152, 162, 163, 165, 165, 168, 186, 187, 194], "ζ = 1/4*": [38, 52, 60, 61, 63, 66, 70, 71, 75, 76, 88, 89, 93, 103, 121, 149, 157, 158, 159, 161, 168, 192, 200, 203], "ζ = 3/8*": [50, 63, 68, 77, 80, 83, 84, 86, 91, 92, 93, 102, 107, 111, 122, 149, 149, 151, 152, 160, 168, 195, 208, 211], "ζ = 1/2": [54, 63, 74, 80, 90, 91, 91, 91, 95, 99, 103, 105, 114, 115, 115, 145, 145, 146, 153, 159, 168, 197, 212, 214]}, "(ζ, ζ, 0)": {"ζ = 0": [0, 0, 0, 16, 37, 37, 42, 42, 53, 54, 69, 82, 90, 104, 114, 165, 166, 167, 167, 168, 168, 171, 178, 192], "ζ = 1/8*": [28, 31, 43, 49, 50, 52, 60, 63, 64, 69, 76, 84, 88, 104, 116, 147, 156, 168, 170, 171, 172, 184, 186, 191], "ζ = 1/4*": [45, 49, 60, 61, 66, 68, 69, 76, 77, 89, 90, 97, 104, 108, 119, 146, 148, 168, 170, 176, 177, 177, 186, 190], "ζ = 3/8*": [48, 49, 58, 62, 62, 70, 72, 73, 78, 81, 85, 91, 97, 103, 104, 154, 154, 167, 169, 173, 175, 177, 178, 180], "ζ = 1/2": [39, 39, 48, 56, 61, 61, 67, 67, 73, 73, 80, 80, 81, 101, 101, 160, 162, 166, 170, 170, 173, 173, 175, 175]}, "(0, 0, ζ)": {"ζ = 0": [0, 0, 0, 16, 16, 37, 37, 42, 42, 54, 54, 74, 90, 104, 122, 165, 165, 167, 167, 168, 168, 171, 178, 210], "ζ = 1/8*": [6, 6, 15, 16, 16, 35, 35, 43, 43, 53, 53, 75, 88, 105, 120, 165, 165, 167, 167, 168, 168, 170, 180, 210], "ζ = 1/4*": [12, 12, 16, 16, 30, 32, 32, 44, 44, 53, 53, 76, 84, 106, 116, 165, 165, 167, 167, 168, 168, 169, 184, 209], "ζ = 3/8*": [16, 16, 18, 18, 28, 28, 43, 46, 46, 53, 53, 70, 89, 104, 112, 165, 165, 167, 167, 168, 168, 168, 187, 207], "ζ = 1/2": [16, 16, 23, 23, 24, 24, 46, 46, 51, 53, 53, 63, 94, 100, 111, 165, 165, 167, 167, 168, 168, 168, 189, 206]}}, "density_of_states": {"bin_width_cm-1": 20, "percent_of_modes": [0, 2, 10, 22, 19, 9, 1, 12, 15, 7, 3]}, "mean_frequency_cm-1": 113, "mean_frequency_by_element_cm-1": {"Ca": 158, "Sn": 72, "Te": 89}, "debye_temperature_of_the_mean_frequency_K": 217, "widest_gap_cm-1": 21, "branch_groups": [{"branches": 15, "range_cm-1": [0, 123], "kinetic_energy_percent": {"Te": 72, "Sn": 19}}, {"branches": 9, "range_cm-1": [144, 214], "kinetic_energy_percent": {"Ca": 86, "Te": 13}}], "zero_point_energy_meV_per_atom": 21.0, "vibrational_free_energy_meV_per_atom": {"50 K": 20, "100 K": 13, "200 K": -14, "298 K": -53, "600 K": -218, "1000 K": -496}, "vibrational_entropy_J_per_K_mol_atoms": {"50 K": 7.0, "100 K": 18.3, "200 K": 33.4, "298 K": 43.0, "600 K": 60.1, "1000 K": 72.8}, "isochoric_heat_capacity_J_per_K_mol_atoms": {"50 K": 12.1, "100 K": 19.8, "200 K": 23.4, "298 K": 24.2, "600 K": 24.8, "1000 K": 24.9}, "isochoric_specific_heat_at_298_K_J_per_g_K": 0.259, "mean_on_site_force_constant_N_per_m": {"Ca": 62, "Sn": 43, "Te": 68}, "rms_displacement_along_one_axis_at_298_K_Å": {"Ca": 0.109, "Sn": 0.132, "Te": 0.102}, "rms_displacement_along_one_axis_at_0_K_Å": {"Ca": 0.055, "Sn": 0.048, "Te": 0.041}, "rms_displacement_by_axis_at_298_K_Å": {"Ca": {"c": 0.11, "perpendicular to c": 0.109}, "Sn": {"c": 0.128, "perpendicular to c": 0.134}, "Te": {"c": 0.101, "perpendicular to c": 0.102}}}, "ground_state": {"method": "r²SCAN+rVV10", "program": "dft", "energy_above_hull_meV_per_atom": 12, "magnetic_order": "none"}, "notes_on_the_results": {"notes": ["The zone's boundary is listed only where a wave doubles the cell. The softest mode there has 62% of its kinetic energy on Sn and 37% on Te, and moves the atoms mostly perpendicular to c. Sn moves furthest."]}, "run_times": {"this_property": ["r²SCAN+rVV10 single point (8 atoms, 256 k-points): 28 s on 4 vCPUs (AMD EPYC).", "r²SCAN+rVV10 single point, 32 runs: from 13 s (8 atoms, 256 k-points) to 45 s (16 atoms, 128 k-points) on 16 vCPUs (AMD EPYC), summing to 14 min.", "r²SCAN DFPT permittivity and Born charges with their ground state (8 atoms, 144 k-points, 400-point k-mesh for the density and further k-points of its own for the field's response): 49 s on 16 vCPUs (AMD EPYC).", "phonopy, phonon spectrum and thermal properties from given force constants (8 atoms): 1 s on 4 vCPUs (Intel Xeon).", "phonopy, phonon density of states from given force constants (8 atoms): 1 s on 4 vCPUs (AMD EPYC).", "phonopy, phonon dispersion from given force constants (8 atoms): 2 s on 4 vCPUs (Intel Xeon).", "Together these used 4.0 vCPU-hours."]}}